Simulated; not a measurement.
{"formula": "La7Br12Cl", "space_group": "R-3", "property": "spin–orbit splittings at the band edges", "method": {"name": "r²SCAN with spin–orbit coupling", "program": "dft", "known_error": "In our tests on 11 semiconductors with no atom heavier than tellurium, r²SCAN's split-off energies were typically 5% under the measured ones (in Carrier and Wei, arXiv:cond-mat/0403409), while its gaps are usually too narrow, and its spin splittings have had only one test against measurement (Sakano et al., arXiv:1205.3005)."}, "notes": ["The bands, and so the gap, were made self-consistent with spin–orbit coupling, with no atom moved.", "The crystal has an inversion, which with time reversal keeps every level twofold, so no band's spins are split.", "Coordinates of k are in the reciprocal axes of the conventional cell."], "caution": "The crystal's structure or ground state is in some doubt; see the notes after the results.", "values": {"r²SCAN_gap_without_the_coupling_eV": 0.18, "r²SCAN_gap_with_the_coupling_eV": 0.17, "valence_top_at": "Γ", "conduction_bottom_at": "zone-boundary point k = (0.5, 0, 0.5)", "valence_spin_splitting_meV": 0, "valence_spin_splitting_coefficient_α_eV_Å": 0, "conduction_spin_splitting_meV": 0, "conduction_spin_splitting_coefficient_α_eV_Å": 0}, "structure": {"cell": {"a": 14.992, "c": 10.11}, "sites": [["La", "3a", 0, 0, 0], ["La", "18f", 0.0447, 0.1635, 0.3341], ["Br", "18f", 0.0236, 0.589, 0.1644], ["Br", "18f", 0.053, 0.1951, 0.8474], ["Cl", "3b", 0, 0, 0.5]], "relaxed_in": "r²SCAN+rVV10", "starting_structure": "a calculated one from the Open Quantum Materials Database"}, "ground_state": {"method": "r²SCAN+rVV10", "program": "dft", "energy_above_hull_meV_per_atom": 35, "magnetic_order": "none"}, "notes_on_the_results": {"notes": ["Without the coupling, neither edge is a threefold level that lies clear of the other bands, so no split-off energy is given.", "The remaining notes are on the crystal's structure and ground state.", "In r²SCAN+rVV10, a gap as narrow as this crystal's is often half the real one, or less."]}, "run_times": {"this_property": ["r²SCAN single point (20 atoms, 3×3×3 k-mesh): 16 s on 4 vCPUs (Intel Xeon).", "r²SCAN single point (20 atoms, 4×4×4 k-mesh): 10 s on 16 vCPUs (Intel Xeon).", "r²SCAN single point with band energies, 2 runs (20 atoms, 54 k-points): 14 s (bands at 13 k-points) and 22 s (bands at 40 k-points) on 16 vCPUs (Intel Xeon).", "r²SCAN+SOC single point with band energies (20 atoms, 3×3×3 k-mesh, with a search for the band edges over many further k-points): 26 s on 16 vCPUs (Intel Xeon).", "Together these used 20 vCPU-minutes."]}}